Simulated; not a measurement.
{"title": "A matched pair for the selective deposition of HfO₂: HfCl₄, with triazole as the inhibitor, on W(110) and on SiO₂", "precursor": "HfCl₄ [hafnium tetrachloride]", "inhibitor": "triazole [1,2,4-triazole]", "co-reactant": "H₂O [water]", "series": ["Selective deposition: HfCl₄ [hafnium tetrachloride], after each inhibitor, on two surfaces. The first is bare W(110), and the second is amorphous SiO₂ with 4.1 OH per nm²"], "method": "Plane-wave PAW DFT, on periodic slabs. Learned potentials quenched any glass and proposed the poses and paths, and r²SCAN+rVV10 refined the lowest, so it gives the structures, bond lengths and charges. The other functionals' energies are single points on those structures, with hybrids only where the slab has a gap. A lower pose or path may exist, and only a few sorts of first reaction were searched. On a layer those were up to three sorts at what is left of the surface, and one attack on the inhibitor.", "known_errors": "Such calculations failed our test of whether they predict a measured selectivity. A kinetic rule, which we fixed beforehand, turned their energies into a call of growth on one surface, on the other, or with no selectivity. It was right for 22 of 50 published cases (44%), where always saying “no selectivity” is right for 25. Of the 25 selective cases it got 6 and had 3 backwards, and it called 9 of the other 25 selective. Where all the functionals agreed it was right for 19 of 38. On 24 further cases it got 11, as does that same guess. This tests the slabs, the energies and that rule together, and says nothing of any one energy's accuracy. The simpler comparisons of rates that are given here weren't tested themselves, and neither they nor the methods' agreement should be read as a forecast of whether or where a film grows. Each surface is one small, ideal patch, which is taken to stay as it is. A rate is that of the most reactive site that was found, however scarce, so a face with few such sites can seem as reactive as one with many. Steps, grain boundaries, dirt, later reactions, the precursor's decomposition in the gas and the growth of nuclei are left out, so a ratio of first steps' rates isn't a film's selectivity. This method's transition states missed our check against measurements: r²SCAN+rVV10 put 18 of 19, mostly of small molecules on silicon and metals, lower against the gas than experiments do, and was off by 0.38 eV on average (76% of their mean size, or 3.7 decades in a rate at 250 °C), and rev-vdW-DF2 by 0.30 eV (59%). A second check judged r²SCAN+rVV10's mean errors by pass marks that we fixed beforehand. Its measurements are mostly of small molecules, and its desorptions mostly of weakly bound ones, near 200 K. The 55 free-energy barriers to desorption from metals were 22% off, mostly too high, which passes, but is no better than guessing one value for all (rev-vdW-DF2 was 30% off, mostly too low, and misses). Without Au and Ag r²SCAN+rVV10's error is 32%, which would miss. The 31 on bare oxides and graphite were 18% off, which passes (rev-vdW-DF2 was 29% off, and misses). The 20 prefactors of desorption were 1.5 decades off, mostly too high, which only just passes, but is no better than guessing one value for all. The 16 free-energy barriers to a first reaction on metals were 26% off, mostly too low, which misses (rev-vdW-DF2 was 26% off, mostly too low, and misses). The 14 free-energy barriers to a layer's decomposition on metals were 51% off, mostly too high, which misses, and is no better than guessing one value for all (rev-vdW-DF2 was 50% off, and misses). The worst was four times too high, in a perfect layer that left its fragments no free site, and 3 more layers gave no value. The 10 chances that a precursor reacts at a collision were 4.2 decades off, too high in 8, which misses, and is no better than guessing one value for all (rev-vdW-DF2 was 4.0 decades off, too high in 8, and misses). About half of those references are our estimates from the dose that saturates a face, whereas the calculation is for its best site. The 12 chances that H₂ or CH₄ reacts at a collision with a metal were 1.6 decades off, too high in 12, which passes (rev-vdW-DF2 was 1.0 decades off, too high in 10, and passes). The 43 full layers' densities were 27% off, which misses. On metals the outcome was right for 42 of 43 molecules that react on heating, and 18 of 27 that leave whole, which misses. Another 5 of its slowest cases hadn't ended. No rate was checked for a precursor of Mo, Ru or Hf, on a native oxide, or for any precursor on a layer. The SiO₂ slab isn't in its lowest form. The values here count from the slab as it was prepared, unless they say otherwise.", "definitions": "Energies are electronic ones, in eV, with no zero-point term. A binding energy, a top and a reaction energy count from the surface and the molecule apart, and are negative where they lie lower. A reaction's top is its highest saddle, or what stands in for one, and its products may lie higher still. Its barrier is that top above the whole molecule's bound state, as it's given. No barrier was searched between that state and the gas or a path's start, so the desorption barrier is taken as the binding's size. A reaction's values are those of the site where its path was followed, and its product may lie lower at another. A table of the fastest reaction's rates takes each method's own fastest at each temperature. But on a layer each reaction's way in from the gas was followed too, and gives the top where it's the harder step. A layer's loss counts from the intact layer, with any co-reactant apart. It's that of one of the better-held molecules, so a weaker one may go sooner, and the last ones later. A method that has no value for it is given r²SCAN+rVV10's in the fates. Those and the uptakes are a freshly dosed layer's, before any co-reactant. A star marks what is bound to the surface, and ·H a molecule or ligand that has taken up a hydrogen.", "rates": {"about": "Rates are by transition-state theory, from each named method's energies on r²SCAN+rVV10's structures, with a value for each temperature. The spread is the range of the methods' logarithms. rev-vdW-DF2 and optB88-vdW are close kin, so their agreement shows little. Gases are ideal, with their translation, rigid rotation, symmetry number and spin. Calculated vibrations are r²SCAN+rVV10's harmonic ones, of the whole molecule and of the surface's light atoms that it engages. A small imaginary one counts as real, and any under 50 cm⁻¹ is raised to that. Vibrations from the clean face are r²SCAN+rVV10's harmonic ones for the same sort of state without the inhibitor, so they leave out any entropy that crowding takes. Estimated vibrations come from a rule of ours, which turns a gas's rigid motions into soft vibrations and is fitted to calculated ones, so their prefactors are only typical ones. On 919 calculated states, most of them outside that fit, it misses the free energy's thermal part by 12% on average (about 13-fold in a rate at 280 °C), and by far more with bulky ligands, so it's shifted to match a like calculated state where there is one. Every site is taken to cover 0.2 nm², to match the calculated one, to ignore its neighbours and to trap each molecule that strikes it while it's empty. Desorption follows from that by detailed balance. “At once” marks a constant over kT/h, about 10¹³ s⁻¹, where this theory fails and no spread is given. A reaction's rate is how fast an unreacted site is converted for good, if that were its only reaction. A product can fall back until its by-product leaves, or until a further step uses it up, which is assumed to take a second. Only the time that a site spends unreacted is counted, so a rate can exceed that step's. A reaction with no barrier, whose product lies below the bound molecule, is taken straight from the gas, with no wait as that molecule, so its rate is an upper limit. A layer's group that leaves as a molecule counts as lost only once it's in the gas. An H atom that splits off an arriving molecule on a metal is assumed not to return. The rate includes the wait for a molecule, so it can't exceed the collisions, and methods that all reach that limit may still differ on the barrier. Tunnelling, other conformers and a weakly bound molecule's free gliding are left out, so the spread isn't the whole error. These are single steps on an ideal face, and not rates of growth.", "celsius": [150, 250, 350], "pressures_Pa": {"precursor": 10, "inhibitor": 100, "co-reactant": 100}}, "surfaces": {"W(110)": {"is": "bare W(110)", "work_function_eV": {"r²SCAN+rVV10": 4.99}}, "SiO₂": {"is": "amorphous SiO₂ with 4.1 OH per nm²", "note": "This is one patch of 1.5 nm² of one glass, whose sites differ from each other and from other patches'. It has strained small rings, and hollows about 5 Å deep.", "slab's_band_edges_from_the_vacuum_eV": {"r²SCAN+rVV10": {"highest_filled": -8.15, "lowest_empty": -1.93}, "HSE06-D3(BJ)": {"highest_filled": -9.09, "lowest_empty": -1.75}}}}, "precursor_on_the_clean_surfaces": {"W(110)": {"cell": "1.13 nm², 64 atoms before the gas, 3×3 k-points and 510 eV", "whole_molecule": {"held_by": "4 bonds between its Hf and the face's W and 3 bonds between its Cl and the face's W", "shortest_distances_Å": {"its Hf to the face's W": 2.76, "its Cl to the face's W": 2.51}, "its_most_stretched_bond": "Hf–Cl, by 10%", "bader_charge_of_the_bound_molecule_e": -0.65, "binding_energy_eV": {"r²SCAN+rVV10": -3.09, "rev-vdW-DF2": -2.74, "optB88-vdW": -2.7, "spread": "0.39 eV (13%)"}, "vibrations": "calculated", "desorption": {"log10_prefactor_per_second_at_250_C": 17.4, "log10_rate_constant_per_second": {"r²SCAN+rVV10": [-18.1, -11.3, -6.7], "rev-vdW-DF2": [-14.0, -8.0, -3.9], "optB88-vdW": [-13.5, -7.6, -3.6], "spread": [4.6, 3.7, 3.1]}}}, "fastest_reaction_by_r²SCAN+rVV10_at_250_C": {"equation": "HfCl₄ → HfCl₃* + Cl*", "doubts": ["Some of these results are doubtful; see the notes after them."], "sort": "scission of its Hf–Cl bond", "lengths_at_its_top_Å": {"Hf–Cl, parting": 3.27}, "bader_charge_of_the_gas's_atoms_at_its_end_e": -1.16, "barrier_eV": {"r²SCAN+rVV10": 0.07, "rev-vdW-DF2": 0.12, "optB88-vdW": 0.26, "spread": "0.19 eV"}, "top_eV": {"r²SCAN+rVV10": -3.02, "rev-vdW-DF2": -2.62, "optB88-vdW": -2.44, "spread": "0.58 eV (19%)"}, "reaction_energy_eV": {"rev-vdW-DF2": -2.66, "optB88-vdW": -2.48}, "vibrations": "calculated", "log10_prefactor_per_second_at_250_C": 12.2, "notes_on_the_results": {"doubts": ["By r²SCAN+rVV10 at 250 °C its product mostly falls back, so its rate rests on the assumed further step, and would be higher if that is quicker, as when its parts move apart on the metal or one of them desorbs."]}}, "log10_rate_of_the_fastest_reaction_per_site_per_second": {"r²SCAN+rVV10": [-0.8, -0.7, -0.6], "rev-vdW-DF2": [-1.3, -1.1, -1.0], "optB88-vdW": [-3.1, -2.6, -2.2], "spread": [2.3, 1.9, 1.6]}}, "SiO₂": {"cell": "1.45 nm², 101 atoms before the gas, 1×1 k-points and 540 eV", "whole_molecule": {"held_by": "2 bonds between its Hf and the face's O and 2 hydrogen bonds between its Cl and the face's H", "shortest_distances_Å": {"its Hf to the face's O": 2.32, "its Cl to the face's H": 2.36}, "its_most_stretched_bond": "Hf–Cl, by 6%", "bader_charge_of_the_bound_molecule_e": -0.04, "binding_energy_eV": {"r²SCAN+rVV10": -1.32, "rev-vdW-DF2": -1.03, "optB88-vdW": -1.28, "HSE06-D3(BJ)": -1.36, "ωB97M-V": -1.44, "spread": "0.41 eV (31%)"}, "vibrations": "calculated", "desorption": {"log10_prefactor_per_second_at_250_C": 17.4, "log10_rate_constant_per_second": {"r²SCAN+rVV10": [3.0, 5.7, 7.6], "rev-vdW-DF2": [6.4, 8.5, 9.9], "optB88-vdW": [3.5, 6.2, 8.0], "HSE06-D3(BJ)": [2.5, 5.4, 7.3], "ωB97M-V": [1.6, 4.6, 6.7], "spread": [4.8, 3.9, 3.2]}}}, "fastest_reaction_by_r²SCAN+rVV10_at_250_C": {"equation": "O–H* + HfCl₄ → O–HfCl₃* + HCl", "sort": "exchange of its Cl with the face's O–H", "lengths_at_its_top_Å": {"O–H, parting": 1.39, "H–Cl, forming": 1.43, "Hf–O, forming": 2.1}, "barrier_eV": {"r²SCAN+rVV10": 0.59, "rev-vdW-DF2": 0.57, "optB88-vdW": 0.59, "HSE06-D3(BJ)": 0.63, "ωB97M-V": 0.72, "spread": "0.15 eV (25%)"}, "top_eV": {"r²SCAN+rVV10": -0.73, "rev-vdW-DF2": -0.47, "optB88-vdW": -0.69, "HSE06-D3(BJ)": -0.73, "ωB97M-V": -0.72, "spread": "0.26 eV (36%)"}, "reaction_energy_with_the_by_product_in_the_gas_eV": {"r²SCAN+rVV10": -0.56, "rev-vdW-DF2": -0.43, "optB88-vdW": -0.59, "HSE06-D3(BJ)": -0.66, "ωB97M-V": -0.67, "spread": "0.24 eV (43%)"}, "desorption_barrier_of_the_by_product_eV": {"r²SCAN+rVV10": 0.5, "rev-vdW-DF2": 0.4, "optB88-vdW": 0.49, "HSE06-D3(BJ)": 0.43, "ωB97M-V": 0.49, "spread": "0.10 eV (20%)"}, "vibrations": "calculated", "log10_prefactor_per_second_at_250_C": 12.5}, "log10_rate_of_the_fastest_reaction_per_site_per_second": {"r²SCAN+rVV10": [4.2, 4.1, 4.0], "rev-vdW-DF2": [4.1, 3.7, 3.1], "optB88-vdW": [4.2, 4.1, 4.0], "HSE06-D3(BJ)": [4.2, 4.1, 4.0], "ωB97M-V": [4.1, 4.1, 4.0], "spread": [0.1, 0.4, 0.9]}}}, "inhibitor_on_the_clean_surfaces": {"W(110)": {"cell": "1.13 nm², 64 atoms before the gas, 3×3 k-points and 510 eV", "whole_molecule": {"held_by": "3 bonds between its N and the face's W and 5 bonds between its C and the face's W", "shortest_distances_Å": {"its N to the face's W": 2.11, "its C to the face's W": 2.38}, "its_most_stretched_bond": "C–N, by 11%", "bader_charge_of_the_bound_molecule_e": -1.19, "binding_energy_eV": {"r²SCAN+rVV10": -2.57, "rev-vdW-DF2": -2.18, "optB88-vdW": -2.04, "spread": "0.53 eV (21%)"}, "vibrations": "calculated", "desorption": {"log10_prefactor_per_second_at_250_C": 18.7, "log10_rate_constant_per_second": {"r²SCAN+rVV10": [-11.9, -6.0, -2.1], "rev-vdW-DF2": [-7.2, -2.2, 1.2], "optB88-vdW": [-5.6, -0.9, 2.2], "spread": [6.3, 5.1, 4.3]}}}, "fastest_reaction_by_r²SCAN+rVV10_at_250_C": {"equation": "triazole → C₂H₂N₃* + H*, by C–H scission", "doubts": ["Some of these results are doubtful; see the notes after them."], "sort": "scission of one of its C–H bonds", "bader_charge_of_the_gas's_atoms_at_its_end_e": -1.47, "reaction_energy_eV": {"r²SCAN+rVV10": -2.93, "rev-vdW-DF2": -2.45, "optB88-vdW": -2.32, "spread": "0.61 eV (21%)"}, "vibrations": "calculated", "notes_on_the_results": {"doubts": ["No barrier was found on the path to its product, so its rate is an upper limit.", "Its path starts from a shallow minimum 0.97 eV above the bound molecule in r²SCAN+rVV10, so a molecule that has settled needs at least that much."]}}, "log10_rate_of_the_fastest_reaction_per_site_per_second": {"r²SCAN+rVV10": [5.5, 5.4, 5.4], "rev-vdW-DF2": [5.5, 5.4, 5.4], "optB88-vdW": [5.5, 5.4, 5.4], "spread": [0.0, 0.0, 0.0]}, "other_reactions": [{"equation": "triazole → C₂H₃N₃*, with its ring open", "doubts": ["Some of these results are doubtful; see the notes after them."], "r²SCAN+rVV10": {"top_eV": -2.23, "reaction_energy_eV": -5.13}, "notes_on_the_results": {"doubts": ["Its reaction energy is that of a lower form of the product, to which no way was calculated."]}}, {"equation": "triazole → C₂H₂N₃* + H*, by N–H scission", "doubts": ["Some of these results are doubtful; see the notes after them."], "r²SCAN+rVV10": {"top_eV": -1.34, "reaction_energy_eV": -2.97}, "notes_on_the_results": {"doubts": ["Its reaction energy is that of a lower form of the product, to which no way was calculated."]}}]}, "SiO₂": {"cell": "1.45 nm², 101 atoms before the gas, 1×1 k-points and 540 eV", "whole_molecule": {"held_by": "2 hydrogen bonds between its N and the face's H and 1 hydrogen bond between its H and the face's O", "shortest_distances_Å": {"its N to the face's H": 1.81, "its H to the face's O": 1.92}, "bader_charge_of_the_bound_molecule_e": 0.07, "binding_energy_eV": {"r²SCAN+rVV10": -1.26, "rev-vdW-DF2": -1.18, "optB88-vdW": -1.33, "HSE06-D3(BJ)": -1.24, "ωB97M-V": -1.26, "spread": "0.15 eV (12%)"}, "vibrations": "calculated", "desorption": {"log10_prefactor_per_second_at_250_C": 17.3, "log10_rate_constant_per_second": {"r²SCAN+rVV10": [3.5, 6.2, 7.9], "rev-vdW-DF2": [4.5, 6.9, 8.6], "optB88-vdW": [2.6, 5.4, 7.3], "HSE06-D3(BJ)": [3.8, 6.4, 8.1], "ωB97M-V": [3.5, 6.2, 8.0], "spread": [1.9, 1.5, 1.3]}}}, "fastest_reaction_by_r²SCAN+rVV10_at_250_C": {"equation": "OH* + triazole → C₂H₂N₃* + H₂O", "sort": "condensation of its N–H with the face's O–H group", "lengths_at_its_top_Å": {"N–H, parting": 1.01, "Si–O, parting": 1.68, "H–O, forming": 2.32, "Si–N, forming": 2.07}, "barrier_eV": {"r²SCAN+rVV10": 1.36, "rev-vdW-DF2": 1.32, "optB88-vdW": 1.39, "HSE06-D3(BJ)": 1.4, "ωB97M-V": 1.42, "spread": "0.10 eV (7%)"}, "top_eV": {"r²SCAN+rVV10": 0.11, "rev-vdW-DF2": 0.15, "optB88-vdW": 0.06, "HSE06-D3(BJ)": 0.16, "ωB97M-V": 0.16, "spread": "0.10 eV (91%)"}, "reaction_energy_with_the_by_product_in_the_gas_eV": {"r²SCAN+rVV10": 0.5, "rev-vdW-DF2": 0.46, "optB88-vdW": 0.4, "HSE06-D3(BJ)": 0.43, "ωB97M-V": 0.46, "spread": "0.10 eV (20%)"}, "desorption_barrier_of_the_by_product_eV": {"r²SCAN+rVV10": 0.73, "rev-vdW-DF2": 0.71, "optB88-vdW": 0.74, "HSE06-D3(BJ)": 0.73, "ωB97M-V": 0.67, "spread": "0.07 eV (10%)"}, "vibrations": "calculated", "log10_prefactor_per_second_at_250_C": 11.4}, "log10_rate_of_the_fastest_reaction_per_site_per_second": {"r²SCAN+rVV10": [-5.2, -2.8, -2.4], "rev-vdW-DF2": [-4.8, -3.1, -2.7], "optB88-vdW": [-5.5, -2.6, -2.0], "HSE06-D3(BJ)": [-5.6, -3.3, -2.9], "ωB97M-V": [-5.8, -3.3, -2.8], "spread": [1.0, 0.7, 0.9]}, "other_reactions": [{"equation": "triazole → C₂H₂N₃* + H*, by N–H scission, opening one of the face's Si–O bonds", "r²SCAN+rVV10": {"top_eV": 0.26, "reaction_energy_eV": -0.12}, "notes_on_the_results": {"doubts": ["At 250 °C its product mostly falls back."]}}]}}, "inhibitor_layers": {"W(110)": {"form": "a layer of C₂H₃N₃ from triazole, held by N–W and C–W bonds (triazole → C₂H₃N₃*)", "doubts": ["Some of these results are doubtful; see the notes after them."], "molecules_in_the_cell": 4, "molecules_per_nm2": 2.7, "height_Å": 2.8, "bonds_to_the_face": {"C–W": {"for_each_molecule": 2.8, "mean_Å": 2.37}, "N–W": {"for_each_molecule": 6.0, "mean_Å": 2.14}}, "share_of_the_face_hidden_from_above": 0.72, "widest_opening_from_above_Å": 3.0, "widest_opening_with_one_missing_Å": 5.7, "energy_of_adding_the_first_eV": {"r²SCAN+rVV10": -5.58, "rev-vdW-DF2": -5.03, "optB88-vdW": -4.9, "spread": "0.68 eV (12%)"}, "notes_on_the_results": {"doubts": ["Its first molecule's energy is -5.58 eV in r²SCAN+rVV10, where the separate calculation of its reactions on the clean face gave -5.13, at another site or in another pose or cell."]}}, "SiO₂": {"form": "a layer of C₂H₂N₃ from triazole, held by N–Si bonds, in place of some of the face's OH (triazole + OH* → C₂H₂N₃* + H₂O)", "molecules_in_the_cell": 5, "molecules_per_nm2": 3.4, "height_Å": 2.0, "bonds_to_the_face": {"N–Si": {"for_each_molecule": 1.0, "mean_Å": 1.75}}, "hydrogen_bonds": {"the face's O–H to its N": {"for_each_molecule": 0.2, "mean_Å": 1.77}}, "share_of_the_face_hidden_from_above": 0.66, "widest_opening_from_above_Å": 3.5, "widest_opening_with_one_missing_Å": 3.4, "face's_protons_left_in_the_cell": {"O–H": 1}, "energy_of_adding_the_first_eV": {"r²SCAN+rVV10": 0.08, "rev-vdW-DF2": 0.05, "optB88-vdW": -0.01, "HSE06-D3(BJ)": 0.02, "ωB97M-V": 0.09, "spread": "0.10 eV"}, "loss_by_heat": {"equation": "C₂H₂N₃* + H* → triazole", "doubts": ["Some of these results are doubtful; see the notes after them."], "top_eV": {"rev-vdW-DF2": 0.91, "optB88-vdW": 0.98, "HSE06-D3(BJ)": 0.98, "ωB97M-V": 1.09}, "reaction_energy_with_the_by_product_in_the_gas_eV": {"r²SCAN+rVV10": 2.02, "rev-vdW-DF2": 1.86, "optB88-vdW": 2.08, "HSE06-D3(BJ)": 1.97, "ωB97M-V": 2.05, "spread": "0.22 eV (11%)"}, "vibrations": "calculated", "log10_rate_per_molecule_per_second": {"r²SCAN+rVV10": [-5.5, -1.1, 1.9], "rev-vdW-DF2": [-3.6, 0.4, 3.2], "optB88-vdW": [-6.2, -1.7, 1.4], "HSE06-D3(BJ)": [-4.9, -0.6, 2.3], "ωB97M-V": [-5.9, -1.4, 1.6], "spread": [2.6, 2.1, 1.8]}, "notes_on_the_results": {"doubts": ["Another proposed path, which might be lower, came to nothing in DFT.", "The step C₂H₂N₃* + H* → triazole uses up a cell's 1 remaining acidic H, so by itself it can take at most 1 of its 5 molecules, and only thins the layer.", "The layer is crowded, in that its weakest molecule gains 0.6 eV less than a lone one in r²SCAN+rVV10. Any one molecule's loss can relieve that, so a fast loss may only thin the layer."]}}, "notes_on_the_results": {"doubts": ["By r²SCAN+rVV10 this form wouldn't be taken up in 100 s at 100 Pa and then stay for a second, between 100 and 300 °C, so the layer may not form.", "At 200 °C, with the inhibitor at 100 Pa and what it gives off at 0.1 Pa, this layer's free energy is about 1.7 eV a cell above that of a layer of 1 molecule, by r²SCAN+rVV10 and a lone molecule's thermal terms. So it would fill only with more of the inhibitor, or less of that gas."]}}}, "precursor_on_a_full_layer": {"W(110)": {"cell": "1.48 nm², with 116 atoms in the slab and its layer, 2×2 k-points and a cutoff of 510 eV", "not_searched": ["No further reaction was searched, since in the learned potential the precursor reacts freely with the face itself."], "whole_molecule": {"held_by": "bonding of its Hf to an inhibitor's N and bonding of its Cl to the face's W", "shortest_distances_Å": {"its Cl to the face's W": 2.58, "its Hf to an inhibitor's N": 2.11}, "height_of_its_Hf_above_the_undisturbed_layer's_highest_heavy_atom_Å": 2.2, "bader_charge_of_the_bound_molecule_e": -0.17, "binding_energy_eV": {"r²SCAN+rVV10": -1.66, "rev-vdW-DF2": -1.52, "optB88-vdW": -1.71, "spread": "0.19 eV (11%)"}, "vibrations": "estimated", "desorption": {"log10_prefactor_per_second_at_250_C": 18.3, "log10_rate_constant_per_second": {"r²SCAN+rVV10": [-0.7, 2.9, 5.4], "rev-vdW-DF2": [0.9, 4.2, 6.5], "optB88-vdW": [-1.4, 2.4, 4.9], "spread": [2.3, 1.8, 1.6]}}}, "fastest_reaction_by_r²SCAN+rVV10_at_250_C": {"equation": "HfCl₄ → HfCl₃* + Cl*", "sort": "scission of its Hf–Cl bond", "lengths_at_its_top_Å": {"Hf–Cl, parting": 3.2}, "barrier_eV": {"r²SCAN+rVV10": 0.04, "rev-vdW-DF2": 0.04, "optB88-vdW": 0.07, "spread": "0.03 eV"}, "top_eV": {"r²SCAN+rVV10": -1.62, "rev-vdW-DF2": -1.48, "optB88-vdW": -1.65, "spread": "0.17 eV (10%)"}, "reaction_energy_eV": {"r²SCAN+rVV10": -2.1, "rev-vdW-DF2": -1.92, "optB88-vdW": -2.04, "spread": "0.18 eV (9%)"}, "vibrations": "from the clean face and estimated", "log10_prefactor_per_second_at_250_C": 13.1}, "log10_rate_of_the_fastest_reaction_per_site_per_second": {"r²SCAN+rVV10": [4.1, 3.9, 2.3], "rev-vdW-DF2": [4.0, 3.4, 0.9], "optB88-vdW": [3.7, 3.1, 1.8], "spread": [0.4, 0.8, 1.4]}, "other_reactions": [{"equation": "HfCl₄ → its products* (Hf–Cl parted)", "doubts": ["Some of these results are doubtful; see the notes after them."], "r²SCAN+rVV10": {"reaction_energy_eV": -1.08}, "notes_on_the_results": {"doubts": ["No barrier was found.", "At 250 °C its product mostly falls back.", "That nothing hinders its way from the gas is the learned potential's finding alone."]}}]}, "SiO₂": {"note": "These take the layer as given, though r²SCAN+rVV10 doesn't show it to stay at 150 or 250 or 350 °C.", "cell": "1.45 nm², with 126 atoms in the slab and its layer, 1×1 k-points and a cutoff of 540 eV", "whole_molecule": {"held_by": "bonding of its Hf to an inhibitor's N", "shortest_distances_Å": {"its Hf to an inhibitor's N": 2.4}, "height_of_its_Hf_above_the_undisturbed_layer's_highest_heavy_atom_Å": 0.6, "bader_charge_of_the_bound_molecule_e": -0.09, "binding_energy_eV": {"r²SCAN+rVV10": -1.59, "rev-vdW-DF2": -1.34, "optB88-vdW": -1.55, "HSE06-D3(BJ)": -1.56, "ωB97M-V": -1.74, "spread": "0.40 eV (25%)"}, "vibrations": "estimated", "desorption": {"log10_prefactor_per_second_at_250_C": 18.0, "log10_rate_constant_per_second": {"r²SCAN+rVV10": [-1.0, 2.6, 5.1], "rev-vdW-DF2": [1.9, 5.0, 7.1], "optB88-vdW": [-0.5, 3.0, 5.4], "HSE06-D3(BJ)": [-0.6, 2.9, 5.3], "ωB97M-V": [-2.9, 1.1, 3.8], "spread": [4.8, 3.9, 3.3]}}}, "fastest_reaction_by_r²SCAN+rVV10_at_250_C": {"equation": "[C₂H₂N₃]* + HfCl₄ → Cl* + [C₂H₂N₃]HfCl₃, where the inhibitor's group is in square brackets", "doubts": ["Some of these results are doubtful; see the notes after them."], "sort": "an attack at the N that anchors the inhibitor, with a ligand going to the face's Si", "lengths_at_its_top_Å": {"Hf–Cl, parting": 2.76, "N–Si, parting": 2.5, "Hf–N, forming": 2.45, "Cl–Si, forming": 2.13}, "barrier_eV": {"r²SCAN+rVV10": 1.9, "rev-vdW-DF2": 1.76, "optB88-vdW": 1.68, "HSE06-D3(BJ)": 1.8, "ωB97M-V": 1.92, "spread": "0.24 eV (13%)"}, "top_eV": {"r²SCAN+rVV10": 0.31, "rev-vdW-DF2": 0.42, "optB88-vdW": 0.13, "HSE06-D3(BJ)": 0.24, "ωB97M-V": 0.18, "spread": "0.29 eV (94%)"}, "reaction_energy_with_the_by_product_in_the_gas_eV": {"r²SCAN+rVV10": 0.23, "rev-vdW-DF2": 0.23, "optB88-vdW": 0.34, "HSE06-D3(BJ)": 0.21, "ωB97M-V": 0.25, "spread": "0.13 eV (57%)"}, "desorption_barrier_of_the_by_product_eV": {"r²SCAN+rVV10": 0.86, "rev-vdW-DF2": 0.79, "optB88-vdW": 1.1, "HSE06-D3(BJ)": 1.0, "ωB97M-V": 0.96, "spread": "0.31 eV (36%)"}, "vibrations": "estimated", "log10_prefactor_per_second_at_250_C": 13.1, "notes_on_the_results": {"doubts": ["Its saddle is so flat that the precursor's and the reacting atoms' vibrations show no unstable mode, so it may be only a shoulder."]}}, "log10_rate_of_the_fastest_reaction_per_site_per_second": {"r²SCAN+rVV10": [-10.1, -5.7, -3.7], "rev-vdW-DF2": [-8.4, -5.2, -4.5], "optB88-vdW": [-7.4, -3.5, -2.2], "HSE06-D3(BJ)": [-8.8, -4.6, -3.1], "ωB97M-V": [-10.3, -5.9, -3.0], "spread": [2.9, 2.4, 2.3]}, "other_reactions": [{"equation": "O–H* + HfCl₄ → O–HfCl₃* + HCl", "r²SCAN+rVV10": {"top_eV": 0.84, "reaction_energy_with_the_by_product_in_the_gas_eV": 0.4}}]}}, "precursor_on_a_layer_with_one_molecule_missing": {"W(110)": {"cell": "1.48 nm², with 108 atoms in the slab and its layer, 2×2 k-points and a cutoff of 510 eV", "not_searched": ["No further reaction was searched, since in the learned potential the precursor reacts freely with the face itself."], "whole_molecule": {"held_by": "bonding of its Hf to the face's W, bonding of its Cl to the face's W and hydrogen bonding of its Cl to an inhibitor's H", "shortest_distances_Å": {"its Cl to the face's W": 2.54, "its Hf to the face's W": 2.74}, "height_of_its_Hf_above_the_undisturbed_layer's_highest_heavy_atom_Å": 0.2, "bader_charge_of_the_bound_molecule_e": -0.75, "binding_energy_eV": {"r²SCAN+rVV10": -3.39, "rev-vdW-DF2": -3.04, "optB88-vdW": -3.03, "spread": "0.36 eV (11%)"}, "vibrations": "estimated", "desorption": {"log10_prefactor_per_second_at_250_C": 18.3, "log10_rate_constant_per_second": {"r²SCAN+rVV10": [-21.3, -13.7, -8.6], "rev-vdW-DF2": [-17.1, -10.4, -5.8], "optB88-vdW": [-17.0, -10.3, -5.7], "spread": [4.3, 3.4, 2.9]}}}, "fastest_reaction_by_r²SCAN+rVV10_at_250_C": {"equation": "HfCl₄ → HfCl₃* + Cl*", "doubts": ["Some of these results are doubtful; see the notes after them."], "sort": "scission of its Hf–Cl bond", "lengths_at_its_top_Å": {"Hf–Cl, parting": 3.65}, "barrier_eV": {"r²SCAN+rVV10": 0.13, "rev-vdW-DF2": 0.15, "optB88-vdW": 0.16, "spread": "0.03 eV (23%)"}, "top_eV": {"r²SCAN+rVV10": -3.26, "rev-vdW-DF2": -2.89, "optB88-vdW": -2.87, "spread": "0.39 eV (12%)"}, "reaction_energy_eV": {"r²SCAN+rVV10": -3.28, "rev-vdW-DF2": -2.9, "optB88-vdW": -2.87, "spread": "0.41 eV (12%)"}, "vibrations": "from the clean face and estimated", "log10_prefactor_per_second_at_250_C": 13.1, "notes_on_the_results": {"doubts": ["By r²SCAN+rVV10 at 250 °C its product mostly falls back, so its rate rests on the assumed further step, and would be higher if that is quicker, as when its parts move apart on the metal or one of them desorbs.", "Its saddle wasn't followed down to the reactants and the products."]}}, "log10_rate_of_the_fastest_reaction_per_site_per_second": {"r²SCAN+rVV10": [-1.3, -1.0, -0.7], "rev-vdW-DF2": [-1.7, -1.3, -1.0], "optB88-vdW": [-1.9, -1.5, -1.2], "spread": [0.6, 0.5, 0.5]}}, "SiO₂": {"note": "These take the layer as given, though r²SCAN+rVV10 doesn't show it to stay at 150 or 250 or 350 °C.", "cell": "1.45 nm², with 121 atoms in the slab and its layer, 1×1 k-points and a cutoff of 540 eV", "whole_molecule": {"held_by": "bonding of its Hf to an inhibitor's N", "shortest_distances_Å": {"its Hf to an inhibitor's N": 2.4}, "height_of_its_Hf_above_the_undisturbed_layer's_highest_heavy_atom_Å": 0.5, "bader_charge_of_the_bound_molecule_e": -0.11, "binding_energy_eV": {"r²SCAN+rVV10": -1.69, "rev-vdW-DF2": -1.46, "optB88-vdW": -1.65, "HSE06-D3(BJ)": -1.71, "ωB97M-V": -1.81, "spread": "0.35 eV (21%)"}, "vibrations": "estimated", "desorption": {"log10_prefactor_per_second_at_250_C": 18.6, "log10_rate_constant_per_second": {"r²SCAN+rVV10": [-1.2, 2.6, 5.1], "rev-vdW-DF2": [1.4, 4.7, 7.0], "optB88-vdW": [-0.8, 2.9, 5.4], "HSE06-D3(BJ)": [-1.5, 2.4, 5.0], "ωB97M-V": [-2.7, 1.4, 4.2], "spread": [4.1, 3.3, 2.8]}}}, "fastest_reaction_by_r²SCAN+rVV10_at_250_C": {"equation": "O–H* + HfCl₄ → O–HfCl₃* + HCl", "sort": "exchange of its Cl with the face's O–H", "lengths_at_its_top_Å": {"O–H, parting": 1.04, "H–Cl, forming": 1.76, "Hf–O, forming": 2.35}, "barrier_eV": {"r²SCAN+rVV10": 0.72, "rev-vdW-DF2": 0.75, "optB88-vdW": 0.73, "HSE06-D3(BJ)": 0.71, "ωB97M-V": 0.78, "spread": "0.07 eV (10%)"}, "top_eV": {"r²SCAN+rVV10": -0.96, "rev-vdW-DF2": -0.71, "optB88-vdW": -0.92, "HSE06-D3(BJ)": -1.0, "ωB97M-V": -1.03, "spread": "0.32 eV (33%)"}, "reaction_energy_with_the_by_product_in_the_gas_eV": {"r²SCAN+rVV10": -1.07, "rev-vdW-DF2": -0.88, "optB88-vdW": -1.05, "HSE06-D3(BJ)": -1.12, "ωB97M-V": -1.25, "spread": "0.37 eV (35%)"}, "desorption_barrier_of_the_by_product_eV": {"r²SCAN+rVV10": 0.45, "rev-vdW-DF2": 0.4, "optB88-vdW": 0.52, "HSE06-D3(BJ)": 0.47, "ωB97M-V": 0.42, "spread": "0.12 eV (27%)"}, "vibrations": "calculated and from the clean face and estimated", "log10_prefactor_per_second_at_250_C": 13.1}, "log10_rate_of_the_fastest_reaction_per_site_per_second": {"r²SCAN+rVV10": [3.7, 4.1, 4.1], "rev-vdW-DF2": [3.5, 4.0, 3.6], "optB88-vdW": [3.7, 4.1, 4.1], "HSE06-D3(BJ)": [3.8, 4.1, 4.1], "ωB97M-V": [3.3, 4.1, 4.1], "spread": [0.5, 0.1, 0.5]}, "other_reactions": [{"equation": "[C₂H₂N₃]* + HfCl₄ → Cl* + [C₂H₂N₃]HfCl₃, where the inhibitor's group is in square brackets", "r²SCAN+rVV10": {"top_eV": -0.05, "reaction_energy_with_the_by_product_in_the_gas_eV": 0.23}}]}}, "comparison": {"about": "These are calculated steps on ideal slabs, and no forecast of whether or where a film grows, even where the methods agree. A rule that we built on such steps called 22 of 50 published cases of selective deposition rightly (44%), where always saying “no selectivity” gets 25. What follows comes from the same states as the rates above. The precursor's uptake is how often an empty site gains it for at least a second. Where the bound molecule stays that long, every collision is assumed to count, less any that a calculated saddle before that state turns back. Otherwise it's the collisions times the chance of its likeliest reaction that leaves its central atom there. It has a range where a product can fall back or carry that atom off, or where the whole molecule, if it ignored its neighbours, would fill most sites but leaves within a second, as the further step that uses that state up takes a second or no time. Where r²SCAN+rVV10 has a by-product leave within that second, its calculated exit is the further step, and gives no range. By our own criterion the inhibitor stays where a lone molecule takes the layer's form within 100 s at 100 Pa, and then can't return to the gas within a second. A form that loses an H to a metal, or an acidic one to a bare metallic nitride's N or a metal's adsorbed O (whose hop to the metal is assumed), stays instead unless it's over 0.2 eV uphill in free energy, with that H adsorbed or gone as H₂ at 0.1 Pa, and always where we lack the H's energy. The layer is then taken to be complete, unless heat removes one of its molecules, or takes one over the top of a scission on a metal (other than a β hydrogen's), within a second, which may only thin it, and the precursor then has no rate. Nor has it where a form that wouldn't last crosses such a top, or loses one of two fragments other than H, sooner than it returns to the gas. Otherwise, where no form stays the surface is taken to be clean, though a few molecules may still break there, and where only another form does, whose layer wasn't calculated, the precursor has no rate. A layer is full by our own cut-off on what a further molecule gains, and a missing molecule's site is as it was before the inhibitor came. Further bonds, cross-links and reactions of a molecule's leftover ligands are left out, and only a few sorts of loss were searched. A form that has given off a by-product is assumed not to return, though on a hydroxylated oxide it might, by taking a neighbouring OH's proton.", "the_inhibitor's_fate": {"W(110)": {"note": "These leave out its decomposition, which has no calculated rate.", "r²SCAN+rVV10": ["stays unless it decomposes", "stays unless it decomposes", "stays unless it decomposes"], "rev-vdW-DF2": ["stays unless it decomposes", "stays unless it decomposes", "stays unless it decomposes"], "optB88-vdW": ["stays unless it decomposes", "stays unless it decomposes", "stays unless it decomposes"]}, "SiO₂": {"r²SCAN+rVV10": ["reacts too slowly to stay", "reacts too slowly to stay", "reacts too slowly to stay"], "rev-vdW-DF2": ["reacts too slowly to stay", "reacts too slowly to stay", "reacts too slowly to stay"], "optB88-vdW": ["reacts too slowly to stay", "reacts too slowly to stay", "is thinned by heat"], "HSE06-D3(BJ)": ["reacts too slowly to stay", "reacts too slowly to stay", "reacts too slowly to stay"], "ωB97M-V": ["reacts too slowly to stay", "reacts too slowly to stay", "reacts too slowly to stay"]}}, "log10_of_the_precursor's_uptake_on_W(110)_over_that_on_SiO₂": {"without the inhibitor": {"r²SCAN+rVV10": [0.0, 0.0, 0.0], "rev-vdW-DF2": [0.1, 0.4, 1.0], "optB88-vdW": [0.0, 0.0, 0.1], "spread": [0.1, 0.4, 1.0]}}, "at_250_C": {"the inhibitor": "By r²SCAN+rVV10, on W(110) the inhibitor stays unless it decomposes, and on SiO₂ it reacts too slowly to stay. On W(110) the layer's form comes from scission of its N–N bond, but a lone molecule mostly reacts by scission of one of its C–H bonds, from which no way to that form was calculated. On W(110) one more molecule would still lower the free energy, by about 1.8 eV, so a real layer is probably denser, and may block better. On W(110) no rate is given for the layer's loss by heat or H₂O. On SiO₂ the inhibitor would react in about 10^2.8 s, so a longer dose or a slightly lower barrier would leave some of it.", "without the inhibitor": "By r²SCAN+rVV10, on W(110) the precursor binds by 3.1 eV and stays, and is assumed to be taken up at every collision, which is an upper limit, as any barrier on its way in is left out. On SiO₂ the precursor is taken up by reacting (O–H* + HfCl₄ → O–HfCl₃* + HCl), at about 10^4 s⁻¹. Its calculated uptake is within tenfold on the two by all 3 methods. It's over 1 s⁻¹ on both by all 3 methods."}}}